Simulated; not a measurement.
{"formula": "AuZn6Ga12", "space_group": "R-3", "property": "Mössbauer parameters", "of": {"nucleus": "197Au"}, "method": {"name": "r²SCAN", "program": "dft", "known_error": "Those of linear gold(I) were 11 to 38% too small, and those of square-planar gold(III) up to 1.9 mm/s off, most of all where the measured one is near zero."}, "notes": ["Spin–orbit coupling is left out, which can move the gradients at and beside Au. In our tests it moved some heavy elements' by next to nothing, and Bi's in Bi₂Se₃ by over half.", "The line was fitted to shifts from −1.47 to +2.45 mm/s, so one outside that range may be further off."], "structure": {"cell": {"a": 10.695, "c": 10.161}, "sites": [["Au", "3a", 0, 0, 0], ["Zn", "18f", 0.0329, 0.1582, 0.6881], ["Ga", "18f", 0.057, 0.2663, 0.4333], ["Ga", "18f", 0.0615, 0.2598, 0.9279]], "relaxed_in": "r²SCAN", "starting_structure": "a calculated one from the Alexandria database"}, "values": {"sites": {"Au": {"isomer_shift_mm_per_s": null, "quadrupole_splitting_mm_per_s": 2.7, "Vzz_1e21_V_per_m2": 25.5, "asymmetry": 0, "Vzz_axis": "along c"}}}, "ground_state": {"method": "r²SCAN", "program": "dft", "energy_above_hull_meV_per_atom": 70, "magnetic_order": "none"}, "notes_on_the_results": {"notes": ["The parameters are for atoms at rest. Velocities are for the γ ray of 77.3 keV. The splitting has the sign of eQVzz, for the ground level's tabulated quadrupole moment Q of +547 mb (Stone, IAEA, INDC(NDS)-0833, 2021).", "At Au the isomer shift comes out as +3.20 mm/s.", "By Löwdin's projections in the DFT code, Au's d orbitals hold 9.56 electrons, and dxy + dx²−y² − (dxz + dyz)/2 − dz² is −0.17, with z along the axis of Vzz. These counts move charge from anions to cations, so they compare only between sites with like neighbours, and to about 0.03 electron. A positive imbalance makes Vzz more positive, but uneven p orbitals, which aren't counted, often outweigh it.", "The isomer shift is against a source in Pt, from the density at the nucleus by a straight line that is fitted to the measured shifts of 12 sites. It misses those by nearly a fifth of their range, so the shift isn't given as a value."]}, "run_times": {"this_property": ["r²SCAN single point with electric field gradients (19 atoms, 540 k-points): 75 s on 4 vCPUs (Intel Xeon).", "r²SCAN single point with electric field gradients on a coarser k-mesh as a check (19 atoms, 275 k-points): 62 s on 4 vCPUs (Intel Xeon).", "r²SCAN single point (19 atoms, 275 k-points): 28 s on 16 vCPUs (Intel Xeon).", "Together these used 17 vCPU-minutes."]}}